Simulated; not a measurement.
{"formula": "Cs2HgTe", "space_group": "Fm-3m", "property": "refractive index and optical absorption", "method": {"name": "r²SCAN with spin–orbit coupling, by independent particles, with the shift that would give HSE06's gap without the coupling, and without excitons, local fields or phonons", "program": "dft", "known_error": "In our tests it missed 15 measured gaps of compounds of Tl, Pb or Bi by 0.4 eV on average, mostly too low, and eight refractive indices were 4% too high."}, "notes": ["Each transition is smeared by 0.1 eV, which limits how well an onset is placed.", "The onsets share the error of HSE06's gap. In our tests on 150 semiconductors to which it gave 1 to 4 eV, HSE06 missed the measured gap by 0.3 eV on average, and was up to about 1 eV too narrow in ionic ones.", "The remaining notes are on the crystal's structure and ground state.", "The gap in r²SCAN+rVV10 is typically 20 to 30% too narrow, by our tests.", "With spin–orbit coupling a gap in r²SCAN+rVV10 is usually too narrow, so it needn't be nearer the real one than the gap without."], "caution": "Some of these results are doubtful; see the notes after them.", "values": {"refractive_index_at_long_wavelengths": 2.43, "electronic_permittivity": 5.91, "refractive_index_at_589_nm": 3.09, "abbe_number": null, "onset_of_direct_absorption_at_1_per_μm_eV": 2.33, "onset_above_band_gap_eV": 0.14, "onset_of_direct_absorption_at_10_per_μm_eV": 2.36, "direct_absorption_at_589_nm_per_μm": 0, "efficiency_of_an_ideal_solar_cell_0.5_μm_thick_by_direct_absorption_percent": 14.7}, "structure": {"cell": {"a": 8.855}, "sites": [["Cs", "8c", 0.25, 0.25, 0.25], ["Hg", "4a", 0, 0, 0], ["Te", "4b", 0.5, 0.5, 0.5]], "relaxed_in": "r²SCAN+rVV10", "starting_structure": "a calculated one from the Materials Project"}, "ground_state": {"method": "r²SCAN+rVV10", "program": "dft", "energy_above_hull_meV_per_atom": 12, "magnetic_order": "none"}, "notes_on_the_results": {"notes": ["Every transition is moved up by 0.34 eV, which without the coupling would make the least direct gap 2.68 eV, as in HSE06. The coupling narrows r²SCAN's least direct gap by 0.35 eV, to 2.00 eV, which the shift makes 2.33 eV. It narrows r²SCAN's band gap by 0.24 eV, and the same change turns the 2.44 eV in HSE06 into 2.20 eV.", "Up to 9 eV, the mean ε₂, smoothed by 0.1 eV, has peaks of 9.6 at 2.6 eV, 9.4 at 3.3 eV and 7.5 at 6.8 eV.", "The index rises by 0.5324 from 656 to 486 nm, for an Abbe number of 3.9, which doesn't count, since the crystal absorbs at or near those wavelengths.", "Sunlight (AM1.5G) offers 10.6 mA/cm² above the band gap of 2.20 eV, of which a film 500 nm thick on a mirror, with no reflection at its front, absorbs 8.4 by direct transitions. With only the radiative loss of a perfect absorber with that gap, a film's efficiency would be 14.7%.", "Without the coupling, by the same functional and shift, absorption would reach 1 per μm at 2.68 eV, which is 0.24 eV above its band gap of 2.44 eV; the index at 589 nm would be 2.79; a film's efficiency would be 8.2%."]}, "run_times": {"this_property": ["r²SCAN single point, 2 runs (4 atoms): 3 s (4×4×4 k-mesh) and 6 s (6×6×6 k-mesh) on 4 vCPUs (Intel Xeon).", "r²SCAN single point with band energies, 3 runs (4 atoms, 4×4×4 k-mesh): from 4 s (bands at 27 k-points) to 6 s (bands at 33 k-points) on 4 vCPUs, summing to 15 s.", "HSE06 single point with band energies (4 atoms, 4×4×4 k-mesh, bands at 2 k-points): 9 s on 16 vCPUs (AMD EPYC).", "r²SCAN+SOC single point with band energies (4 atoms, 4×4×4 k-mesh, with a search for the band edges over many further k-points): 4 s on 16 vCPUs (Intel Xeon).", "r²SCAN+SOC single point with independent-particle optics (4 atoms, 5×5×5 k-mesh, 30×30×30 k-mesh for the optics, 114 bands): 4.3 min on 16 vCPUs (Intel Xeon).", "r²SCAN single point with independent-particle optics (4 atoms, 5×5×5 k-mesh, 30×30×30 k-mesh for the optics, 57 bands): 35 s on 16 vCPUs (Intel Xeon).", "r²SCAN single point with independent-particle optics (4 atoms, 5×5×5 k-mesh, 57 bands, k·p interpolation between the k-points): 29 s on 4 vCPUs (Intel Xeon).", "Together these used 85 vCPU-minutes."]}}